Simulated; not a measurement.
{"formula": "HoWO4Cl", "space_group": "C2/m", "property": "effective masses", "method": {"name": "r²SCAN without spin–orbit coupling or phonons, as the bare bands' conductivity masses, averaged over each edge's carriers at 300 K", "program": "Our DFT code and BoltzTraP2 26.3.1", "known_error": "We have no test with 4f electrons in the core, and in our tests against HSE06 with spin–orbit coupling, r²SCAN's mean masses were 8% off for the electrons of 12 semiconductors and 13% off for the holes of nine, which were mostly too light."}, "notes": ["A carrier's mass is the harmonic mean over directions.", "The distance to the next band is the least at one k-point, among the states within 0.1 eV of the edge.", "Spin–orbit coupling on its heavy atoms can change the masses markedly.", "Real 4f levels, which are left out, can lie within the gap, and then take the place of a band edge.", "Values are capped at 50 mₑ. A heavier mass is only rough, and the interpolation's noise can make it far too light.", "Coordinates of k are in the reciprocal axes of the conventional cell.", "The remaining notes are on the crystal's structure and ground state.", "Ho is calculated as trivalent, with its 4f electrons held in the core, so their moment and levels are left out. Its PAW file is pslibrary's, regenerated with an added f projector that was set by agreement with VASP.", "The gap in r²SCAN is usually too narrow, but the 4f levels that are left out, above all Pr's and Tb's, can really lie inside a wide gap, and make the real one narrower still.", "The ground state's values with spin–orbit coupling are our DFT code's without it, plus the changes that VASP finds in r²SCAN, since our DFT code can't add it with our PAW files that hold 4f electrons in the core."], "structure": {"cell": {"a": 10.225, "b": 7.21, "c": 6.825, "beta": 107.63}, "sites": [["Ho", "4i", 0.2231, 0, 0.1132], ["W", "4i", 0.3631, 0, 0.7329], ["O", "4i", 0.297, 0, 0.4638], ["O", "4i", 0.4556, 0, 0.1937], ["O", "8j", 0.201, 0.3087, 0.1556], ["Cl", "4i", 0.0095, 0, 0.7648]], "relaxed_in": "r²SCAN", "starting_structure": "a calculated one from the Materials Project"}, "values": {"electron_mass_mₑ": 1.4, "electron_masses_by_direction_mₑ": {"at 24° from a": 1.1, "along b": 1.3, "at 24° from the normal to the ab plane": 2.0}, "electron_density_of_states_mass_mₑ": 1.4, "effective_density_of_conduction_states_at_300_K_per_cm3": 4.1e+19, "conduction_bottom_at": "zone-boundary point k = (0, 0, 0.5)", "distance_to_the_next_conduction_band_eV": 0.44, "hole_mass_mₑ": 1.7, "hole_masses_by_direction_mₑ": {"along c": 0.57, "along b": "over 50", "normal to the bc plane": "over 50"}, "hole_density_of_states_mass_mₑ": 9.5, "effective_density_of_valence_states_at_300_K_per_cm3": 7.4e+20, "valence_top_at": "zone-boundary point k = (0.5, 0.5, 0)", "distance_to_the_next_valence_band_eV": 0.24}, "ground_state": {"method": "r²SCAN", "program": "our DFT code", "energy_above_hull_meV_per_atom": 0, "magnetic_order_without_4f_moments": "none"}, "notes_on_the_results": {"notes": ["Holes, whose edge lies at the zone-boundary point k = (0.5, 0.5, 0): 0.57 mₑ along c, 170 along b and 210 normal to the bc plane, with a harmonic mean of 1.69. Their density-of-states mass, with all bands and valleys, is 9.55 mₑ. At the edge's own wavevector, the next band lies 0.50 eV lower. Among the states within 0.1 eV of the edge, that vertical distance falls to about 0.24 eV."]}, "run_times": {"this_property": ["Our DFT code, r²SCAN single point with band energies, 5 runs (14 atoms, 48 k-points): from 8 s (bands at 72 k-points) to 24 s (bands at 320 k-points) on 16 vCPUs (AMD EPYC), summing to 69 s.", "BoltzTraP2, band interpolation and Boltzmann transport (14 atoms, 4 bands, 592 irreducible k-points): 5 s on 4 vCPUs (AMD EPYC).", "Together these used 19 vCPU-minutes."]}}